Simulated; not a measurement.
{"formula": "KNbOBr2Cl2", "space_group": "C2", "property": "spin–orbit splittings at the band edges", "method": {"name": "r²SCAN with spin–orbit coupling", "program": "dft", "known_error": "In our tests on 11 semiconductors with no atom heavier than tellurium, r²SCAN's split-off energies were typically 5% under the measured ones (in Carrier and Wei, arXiv:cond-mat/0403409), while its gaps are usually too narrow, and its spin splittings have had only one test against measurement (Sakano et al., arXiv:1205.3005)."}, "notes": ["The bands, and so the gap, were made self-consistent with spin–orbit coupling, with no atom moved.", "Coordinates of k are in the reciprocal axes of the conventional cell.", "The remaining notes are on the crystal's structure and ground state.", "The gap of a halide in r²SCAN+rVV10 is typically 25 to 35% too narrow, by our tests."], "values": {"r²SCAN_gap_without_the_coupling_eV": 2.22, "r²SCAN_gap_with_the_coupling_eV": 2.1, "valence_top_at": "near k = (0.13, 0, 0)", "conduction_bottom_at": "near k = (0.13, 0, 0)", "valence_spin_splitting_meV": 36, "valence_spin_splitting_coefficient_α_eV_Å": 0.34, "conduction_spin_splitting_meV": 4, "conduction_spin_splitting_coefficient_α_eV_Å": "under 0.05"}, "structure": {"cell": {"a": 12.836, "b": 3.995, "c": 7.286, "beta": 104.86}, "sites": [["K", "2a", 0, 0, 0], ["Nb", "2b", 0, 0.4383, 0.5], ["O", "2b", 0, 0.9973, 0.5], ["Br", "4c", 0.1475, 0.5066, 0.3265], ["Cl", "4c", 0.1326, 0.5045, 0.798]], "relaxed_in": "r²SCAN+rVV10", "starting_structure": "a calculated one from the Open Quantum Materials Database"}, "ground_state": {"method": "r²SCAN+rVV10", "program": "dft", "energy_above_hull_meV_per_atom": 5, "magnetic_order": "none"}, "notes_on_the_results": {"notes": ["Without the coupling, neither edge is a threefold level that lies clear of the other bands, so no split-off energy is given.", "Spins at the valence edge: the band's two branches lie 36 meV apart. The edge lies 0.063 Å⁻¹ from Γ, where time reversal makes them meet, and 10 meV higher than the band there. Near Γ they part by 2αk, with a linear coefficient α of 0.34 eV Å roughly along [1 0 0] and next to nothing across it. The spins keep mostly to one axis, along [1 0 −3]. Their component along it makes up 100% of their squared length, with each direction of k weighted by its splitting squared. Rashba's pattern makes up 36% of the spins' squared length, with the same weights.", "Spins at the conduction edge: the band's two branches lie 3.8 meV apart. The edge lies 0.042 Å⁻¹ from Γ, where time reversal makes them meet, and under 1 meV lower than the band there. Near Γ they have no splitting that is linear in k, or one with a coefficient under 0.05 eV Å. The fit gives about 0.046, which is too small to be resolved here."]}, "run_times": {"this_property": ["r²SCAN single point, 2 runs (7 atoms): 11 s (60 k-points) and 12 s (225 k-points) on 4 vCPUs.", "r²SCAN single point with band energies, 2 runs (7 atoms, 60 k-points): 6 s (bands at 5 k-points) and 32 s (bands at 86 k-points) on 4 vCPUs (Intel Xeon).", "r²SCAN+SOC single point with band energies (7 atoms, 60 k-points, with a search for the band edges over many further k-points): 28 s on 16 vCPUs (Intel Xeon).", "Together these used 12 vCPU-minutes."]}}